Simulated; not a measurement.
{"formula": "Nb14VW", "space_group": "P4/mmm", "property": "orbital make-up of the electronic states", "method": {"name": "r²SCAN, with Löwdin's projections of the states", "program": "our DFT code", "known_error": "In our tests on 61 crystals, our DFT code and VASP agreed within 0.05 eV on a centre and 1 point on a share nine times in ten, but another choice of orbitals often changes a share by 10 to 60% of itself, and typically moves a centre by 0.1 eV, or by 0.3 for an early metal's d and 0.7 for a metal's p."}, "notes": ["Our DFT code projects the states on free atoms' orbitals, made orthogonal by Löwdin's method, and our own script averages over energy, so counts and shares are approximate.", "A shell's centre is the mean energy of the middle 80% of its filled states, over all its element's atoms, and its marks are the means around their 10% and 90% points. Its count includes its share of the bonds, so a formally empty shell has one too.", "Energies are from the Fermi level, and states are counted down to −17 eV. A shell may have gaps between its marks, so its centre is a mean and needn't be a level. Weight in a distant band can pull a mark far out, and the centre too.", "Densities of states are of both spins, and are converged to about 5%, except beside narrow peaks and in dips. Those at the Fermi level are averaged over about 0.1 eV, so beside a steep edge they take in its tail.", "The rest of the states lies in shells that aren't named, such as most elements' outer s, or in no orbital, as between the atoms. Most metals' empty p shells aren't projected on, so their neighbours' counts and shares take in part of that weight.", "These states are calculated without spin–orbit coupling, which would split W 5d.", "The remaining notes are on the crystal's structure and ground state.", "r²SCAN can give a metal moments that are too large, or that the real one lacks, and can choose the wrong order."], "structure": {"cell": {"a": 6.555, "c": 6.576}, "sites": [["Nb", "1a", 0, 0, 0], ["Nb", "1c", 0.5, 0.5, 0], ["Nb", "2e", 0, 0.5, 0.5], ["Nb", "2f", 0, 0.5, 0], ["Nb", "8r", 0.251, 0.251, 0.2538], ["V", "1b", 0, 0, 0.5], ["W", "1d", 0.5, 0.5, 0.5]], "relaxed_in": "r²SCAN", "starting_structure": "a calculated one from the Alexandria database"}, "values": {"filled_shells": {"Nb 4d": {"electrons_per_atom": 4.3, "centre_eV": -1.72, "lower_mark_eV": -3.4, "upper_mark_eV": -0.3}, "V 3d": {"electrons_per_atom": 3.7, "centre_eV": -1.4, "lower_mark_eV": -2.8, "upper_mark_eV": -0.4}, "W 5d": {"electrons_per_atom": 4.9, "centre_eV": -1.95, "lower_mark_eV": -3.4, "upper_mark_eV": -0.5}}, "states_at_the_fermi_level_per_eV_per_atom": 1.14, "mean_states_per_eV_per_atom_in_ranges_from_the_fermi_level": {"−1.5 to 0 eV": 1.43, "−0.3 to 0 eV": 1.32, "0 to 0.3 eV": 1.07, "0 to 1.5 eV": 0.64}, "shares_at_the_fermi_level_percent": {"Nb 4d": 76, "V 3d": 5, "W 5d": 4, "the rest": 14}, "states_at_the_fermi_level_per_eV_per_atom_of_its_element": {"Nb 4d": 0.99, "V 3d": 0.92, "W 5d": 0.79}}, "ground_state": {"method": "r²SCAN", "program": "our DFT code", "energy_above_hull_meV_per_atom": 19, "magnetic_order": "antiferromagnetic"}, "notes_on_the_results": {"notes": ["Within 1.5 eV of the Fermi level the density of states, per eV and atom and averaged over about 0.1 eV, is highest (1.77) at −0.35 eV. It stays above half of that from −1.93 to +0.33 eV, which reaches beyond those 1.5 eV. Within 1.5 eV of the Fermi level it is lowest (0.44) at +1.10 eV."]}, "run_times": {"this_property": ["Our DFT code, r²SCAN single point with density of states (32 atoms, 6×6×6 k-mesh, 10×10×10 k-mesh for the density of states, spin-polarised): 5.4 min on 16 vCPUs (Intel Xeon)."]}}